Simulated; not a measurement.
{"formula": "Ba6Ag2N", "space_group": "P2_1/c", "property": "Bader charges", "method": {"name": "r²SCAN, with Bader's analysis of the density", "program": "our DFT code", "known_error": "In our tests on over 100 crystals, our DFT code's and VASP's mean charges of an element differed by 0.01 e in the median, and by about 0.3 e at most, in perchlorates, where our DFT code's match a calculation with all the electrons."}, "notes": ["Sites are numbered by element in the order of the structure's list, and are given only where an element's atoms differ by 0.05 e or more.", "A Bader charge is not an oxidation state: in a salt it's usually smaller, and in an alloy it also counts how the atoms share the space.", "Our own script averages the atoms' charges, and gives any maximum of the density on a bond between two like atoms of a non-metal or metalloid to those atoms.", "Electrons between the atoms, as in an electride, count as an atom's unless the density has a maximum there.", "The remaining notes are on the crystal's structure and ground state.", "r²SCAN can give a metal moments that are too large, or that the real one lacks, and can choose the wrong order."], "caution": "The crystal's structure or ground state is in some doubt; see the notes after the results.", "values": {"mean_charges_e": {"Ba": 0.93, "Ag": -1.75, "N": -1.87}, "charges_of_unlike_sites_e": {"Ba1": 0.9, "Ba2": 0.92, "Ba3": 0.97}, "mean_basin_volumes_Å3": {"Ba": 38.8, "Ag": 53.9, "N": 20.3}, "electrons_outside_the_atoms_per_formula_unit": 0.23}, "structure": {"cell": {"a": 7.83, "b": 8.474, "c": 13.491, "beta": 124.76}, "sites": [["Ba", "4e", 0.1291, 0.0259, 0.2345], ["Ba", "4e", 0.2165, 0.7131, 0.0522], ["Ba", "4e", 0.3444, 0.1681, 0.0532], ["Ag", "4e", 0.2854, 0.0932, 0.748], ["N", "2a", 0, 0, 0]], "relaxed_in": "r²SCAN", "starting_structure": "a calculated one from the Alexandria database"}, "ground_state": {"method": "r²SCAN", "program": "our DFT code", "energy_above_hull_meV_per_atom": 14, "magnetic_order": "ferromagnetic", "kind_of_order_is_decided_in_this_method": false}, "notes_on_the_results": {"notes": ["The density has maxima away from the nuclei, whose 0.23 electrons per formula unit belong to no atom.", "The remaining notes are on the crystal's structure and ground state.", "The magnetic order is undecided, since a rougher run with opposed spins, which are slight within the atomic spheres, ended near or below parallel spins and wasn't followed up.", "A distortion to a lower symmetry shifts atoms by up to 0.03 Å, which is averaged out in the structure that is given."]}, "run_times": {"this_property": ["Our DFT code, r²SCAN single point with Bader charges (18 atoms, 120 k-points, spin-polarised): 35 min on 16 vCPUs (AMD EPYC)."]}}